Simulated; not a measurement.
{"material": "amorphous SiO₂/largely crystalline HfO₂ with an oxide layer of 50% C and 50% Sr", "family": "dipole layers between amorphous silica and largely crystalline hafnia", "design": {"dopant": "C", "codopant": "Sr", "share": 50}, "added_cations_1e14_per_cm2": {"C": 3.63, "Sr": 3.63}, "method": "Learned potentials made this structure. NEP89 quenched the two films, and PET-MAD relaxed them, and then, with every mass set to 25 u, melted the middle of the stack at 5000 K, held it at 3200 K for 4.5 ps, cooled it to 1400 K in 9 ps and then to 100 K, and relaxed it. r²SCAN at 500 eV (PAW, Γ point, dipole correction) then relaxed it for up to 12 steps, towards 0.12 eV/Å. Atoms tagged 0 stayed where the potentials put them, and those tagged 2 moved as one body. The undoped stacks' and crystalline oxides' values were calculated beforehand in the DFT code, with the same PAW files. A threshold shift is the vacuum step of a blank, which is the same stack with a layer of HfO₂, less this stack's. In trials with C alone, no chain of bonds joined the silica to the hafnia in 12 of 16 cells. The shift of such a cell is that of two separate faces with the oxide between them, and not of a bonded gate stack. About half of the carbon was free CO₂.", "check_against_measurements": "This method missed its check: for six elements, differences between mean shifts were 0.32 V off, where 0.25 was allowed and predicting no change gives 0.44. That supports a large change's direction, and not its size. The other quantities are unchecked. No measured shift was compared for C. Measured with Sr alone, in other stacks: the most negative of five caps of unknown dose (Kirsch et al., Applied Physics Letters, 2008), whose shifts were 0.25 to 0.6 V in size (Sivasubramani et al., VLSI Symposium 2007).", "limits": "There is no silicon channel, gate metal or fixed charge, and the layer was put at the interface by hand. The potentials have no explicit long-range electrostatics. PET-MAD's energies favour large dipoles more than r²SCAN's do, so it probably exaggerates differences between layers. The slab's free faces can set its gap. The melt's height is fixed by an assumed volume for each oxide, which the added thickness mostly repeats.", "note": "This is one small glass. Its step scatters from glass to glass by 0.6 to 1.2 V, depending on the layer, so only the mean of many is a prediction. A state's shares are as the DFT code divides it among the atoms, and another division would give other shares.", "zero_of_the_shifts": "The blank only adds HfO₂ to HfO₂, which should shift nothing, yet its vacuum step lies 0.26 ± 0.05 V from that of the stack with no layer, for an unknown cause. So the zero of these shifts is unsure by about that much, and those from the blank were mostly more negative than the measured ones.", "threshold_shift_of_all_cells_V": {"mean": -0.908, "standard_error": 0.102, "cells": 125, "mean_from_the_stack_with_no_layer": -0.639}, "r2SCAN": {"vacuum_step_hafnia_less_silica_eV": -1.971, "slab_gap_eV": 3.957, "highest_filled_state_shares": {"O": 0.95, "Si": 0.04, "Hf": 0.0, "C": 0.0, "Sr": 0.01}, "lowest_empty_state_shares": {"O": 0.4, "Si": 0.0, "Hf": 0.6, "C": 0.0, "Sr": 0.0}, "threshold_shift_V": 1.055, "largest_force_left_eV_per_angstrom": 0.103, "dopants": {"C": {"effective_coordination_number": 2.69, "oxygen_bond_angstrom": 1.253, "share_of_its_oxygens_on_Si": 0.0, "share_of_its_oxygens_on_Hf": 0.55}, "Sr": {"effective_coordination_number": 5.0, "oxygen_bond_angstrom": 2.508, "share_of_its_oxygens_on_Si": 0.35, "share_of_its_oxygens_on_Hf": 0.53}}, "Si_O_Si_bridges": 46, "oxygens_on_one_Si": 4, "O_O_bonds": 0}, "structure_from_the_learned_potentials": {"cell_angstrom": [10.5, 10.5, 30.0], "elements": "O O O O O O O O O O Si O O Si O Si O Si Si Si O O Si O Si Si O O O O O O O O O Si Si Si Si O O O O Si Si Si Si O O O O O O Si O Si Si Si O Si Si O O O Si O O O O O O O O O Hf O O Hf O O O O Hf Hf O Hf Hf O O O O O O O Hf Hf Hf O O O Hf O O O O Hf O O O O O Hf Hf O O O O Hf O O O Hf Hf O O Hf Hf O O O Hf O Hf O O Hf Hf O Hf O Hf O O O O O O C O C O Sr O C O O Sr O O O O C Sr Sr", "tags": "11111101011001100110110011000111111010000000110010101101010001010100000021221212222211112112111112211221111222121222221121212211222221111121221111111111111111111111", "positions_angstrom": [[1.683, 5.837, 12.084], [3.773, 6.944, 13.182], [9.803, 10.456, 11.053], [1.513, 0.445, 9.857], [8.26, 7.085, 10.261], [9.832, 5.175, 11.198], [4.453, 9.65, 6.859], [10.221, 1.4, 13.518], [8.537, 1.467, 6.41], [7.441, 7.251, 12.726], [3.318, 5.809, 12.156], [7.376, 3.233, 5.097], [0.946, 4.693, 7.099], [3.608, 2.699, 12.449], [5.627, 0.314, 10.766], [6.876, 3.673, 9.02], [5.668, 2.308, 6.622], [5.761, 0.484, 12.409], [1.752, 2.01, 10.281], [7.638, 4.477, 6.138], [7.547, 4.613, 10.118], [6.996, 2.108, 9.459], [7.037, 1.801, 5.882], [3.736, 7.984, 8.918], [0.688, 2.508, 12.971], [0.012, 10.344, 9.604], [4.227, 7.091, 6.511], [0.634, 2.072, 6.69], [2.06, 8.692, 6.992], [9.17, 9.218, 13.3], [3.816, 4.302, 12.606], [3.849, 5.949, 10.584], [7.442, 0.716, 12.724], [0.651, 2.497, 11.345], [9.98, 6.631, 13.366], [10.15, 5.696, 7.122], [8.764, 7.649, 13.649], [1.544, 3.213, 7.428], [5.978, 0.838, 9.269], [6.539, 0.26, 5.505], [0.088, 8.867, 8.824], [5.784, 6.479, 8.487], [7.687, 3.846, 7.636], [4.573, 2.698, 7.748], [7.198, 7.805, 11.192], [4.733, 6.954, 9.68], [0.469, 8.68, 7.242], [9.09, 5.178, 5.997], [5.676, 7.671, 10.777], [5.279, 3.87, 8.662], [7.63, 9.321, 11.148], [10.352, 9.984, 6.467], [3.209, 2.28, 10.925], [8.59, 10.212, 12.092], [9.738, 0.863, 8.597], [0.204, 5.408, 12.535], [5.798, 6.813, 6.88], [8.831, 5.612, 10.042], [4.536, 1.378, 8.704], [9.944, 0.983, 6.996], [3.575, 8.362, 7.329], [1.026, 7.864, 15.765], [6.461, 5.6, 6.051], [2.305, 2.265, 13.37], [6.073, 9.755, 6.722], [4.969, 1.889, 12.809], [9.519, 5.755, 8.616], [6.605, 8.215, 6.57], [3.15, 3.108, 7.087], [6.627, 10.364, 8.137], [1.504, 2.949, 9.016], [10.481, 7.232, 6.725], [4.666, 1.385, 23.086], [1.747, 4.042, 16.138], [1.163, 8.106, 24.475], [1.161, 9.36, 22.892], [8.146, 5.409, 19.186], [6.412, 5.522, 23.375], [4.065, 2.655, 19.563], [1.166, 6.635, 23.088], [6.412, 4.147, 24.845], [8.159, 9.362, 22.892], [9.913, 5.524, 23.375], [4.665, 2.855, 24.477], [2.92, 10.498, 21.256], [0.979, 4.026, 20.764], [7.951, 8.435, 17.004], [9.903, 5.344, 21.223], [8.162, 6.638, 23.085], [6.304, 8.04, 20.513], [9.931, 9.115, 16.687], [1.166, 4.109, 22.895], [6.582, 2.97, 20.296], [3.036, 6.56, 17.305], [2.828, 6.426, 19.442], [1.229, 9.018, 20.804], [2.918, 1.064, 19.413], [2.915, 1.707, 24.903], [2.912, 4.148, 24.854], [4.056, 3.818, 16.165], [8.08, 4.146, 20.776], [9.908, 1.708, 24.902], [2.915, 6.959, 24.903], [4.193, 7.904, 18.55], [9.866, 8.043, 20.913], [6.456, 6.581, 19.143], [9.97, 0.059, 21.266], [6.412, 9.399, 24.85], [8.163, 1.39, 23.077], [4.663, 6.637, 23.084], [4.75, 5.439, 19.294], [9.91, 0.272, 23.376], [4.848, 4.022, 20.722], [6.412, 6.956, 24.902], [9.913, 6.958, 24.901], [4.669, 9.361, 22.89], [4.66, 4.11, 22.894], [2.912, 0.273, 23.375], [1.215, 7.678, 19.255], [9.591, 2.962, 20.18], [1.162, 1.385, 23.092], [4.7, 9.249, 20.772], [4.664, 8.106, 24.475], [3.072, 7.893, 20.911], [2.913, 9.399, 24.844], [8.163, 2.856, 24.471], [10.173, 1.139, 19.515], [8.274, 8.008, 19.011], [8.163, 4.114, 22.889], [6.418, 1.705, 24.9], [8.162, 8.107, 24.476], [9.911, 4.15, 24.846], [6.415, 0.27, 23.374], [2.866, 5.005, 21.122], [7.232, 10.169, 16.702], [9.948, 6.676, 19.382], [8.134, 9.332, 20.7], [1.198, 10.297, 19.269], [1.163, 2.858, 24.479], [8.397, 0.244, 19.262], [2.914, 5.52, 23.38], [9.908, 9.4, 24.848], [6.419, 10.449, 21.268], [0.145, 1.446, 17.42], [6.434, 5.368, 21.272], [6.467, 7.086, 17.258], [5.15, 9.794, 13.298], [3.749, 7.627, 17.334], [1.08, 5.203, 19.183], [2.898, 3.941, 16.148], [3.98, 8.356, 16.329], [5.606, 7.624, 14.506], [0.243, 4.041, 13.401], [1.29, 1.082, 16.851], [2.392, 1.394, 17.445], [1.434, 2.202, 20.244], [2.623, 9.218, 14.415], [10.045, 6.989, 17.238], [4.539, 10.413, 19.179], [8.127, 7.652, 15.11], [1.286, 0.473, 15.765], [0.082, 7.976, 16.545], [9.208, 0.612, 15.368], [6.321, 1.272, 18.539]]}, "structure_after_r2SCAN": {"cell_angstrom": [10.5, 10.5, 30.0], "elements": "O O O O O O O O O O Si O O Si O Si O Si Si Si O O Si O Si Si O O O O O O O O O Si Si Si Si O O O O Si Si Si Si O O O O O O Si O Si Si Si O Si Si O O O Si O O O O O O O O O Hf O O Hf O O O O Hf Hf O Hf Hf O O O O O O O Hf Hf Hf O O O Hf O O O O Hf O O O O O Hf Hf O O O O Hf O O O Hf Hf O O Hf Hf O O O Hf O Hf O O Hf Hf O Hf O Hf O O O O O O C O C O Sr O C O O Sr O O O O C Sr Sr", "tags": "11111101011001100110110011000111111010000000110010101101010001010100000021221212222211112112111112211221111222121222221121212211222221111121221111111111111111111111", "positions_angstrom": [[1.819, 5.837, 11.957], [3.927, 6.864, 13.162], [9.872, 10.495, 11.069], [1.532, 0.452, 9.842], [8.231, 7.086, 10.164], [9.87, 5.225, 11.169], [4.453, 9.65, 6.859], [10.206, 1.593, 13.612], [8.537, 1.467, 6.41], [7.57, 7.277, 12.633], [3.445, 5.754, 12.118], [7.376, 3.233, 5.097], [0.946, 4.693, 7.099], [3.642, 2.662, 12.441], [5.63, 0.28, 10.755], [6.876, 3.673, 9.02], [5.668, 2.308, 6.622], [5.805, 0.441, 12.391], [1.761, 2.016, 10.284], [7.638, 4.477, 6.138], [7.56, 4.598, 10.129], [6.992, 2.108, 9.463], [7.037, 1.801, 5.882], [3.736, 7.984, 8.918], [0.731, 2.603, 12.991], [0.031, 10.351, 9.593], [4.227, 7.091, 6.511], [0.634, 2.072, 6.69], [2.06, 8.692, 6.992], [9.185, 9.282, 13.277], [3.926, 4.253, 12.576], [3.983, 5.909, 10.566], [7.465, 0.752, 12.645], [0.68, 2.515, 11.364], [10.204, 6.795, 13.188], [10.15, 5.696, 7.122], [8.908, 7.674, 13.527], [1.544, 3.213, 7.428], [5.978, 0.838, 9.269], [6.539, 0.26, 5.505], [0.088, 8.867, 8.824], [5.784, 6.479, 8.487], [7.687, 3.846, 7.636], [4.573, 2.698, 7.748], [7.235, 7.849, 11.119], [4.768, 6.984, 9.671], [0.469, 8.68, 7.242], [9.09, 5.178, 5.997], [5.698, 7.75, 10.753], [5.279, 3.87, 8.662], [7.71, 9.35, 11.065], [10.352, 9.984, 6.467], [3.226, 2.256, 10.921], [8.611, 10.256, 12.045], [9.738, 0.863, 8.597], [0.334, 5.479, 12.434], [5.798, 6.813, 6.88], [8.826, 5.614, 10.03], [4.536, 1.378, 8.704], [9.944, 0.983, 6.996], [3.575, 8.362, 7.329], [1.421, 7.518, 15.671], [6.461, 5.6, 6.051], [2.334, 2.31, 13.369], [6.073, 9.755, 6.722], [4.962, 1.801, 12.825], [9.519, 5.755, 8.616], [6.605, 8.215, 6.57], [3.15, 3.108, 7.087], [6.627, 10.364, 8.137], [1.504, 2.949, 9.016], [10.481, 7.232, 6.725], [5.109, 1.07, 22.984], [2.188, 3.777, 16.09], [1.607, 7.791, 24.374], [1.604, 9.045, 22.791], [8.596, 5.108, 19.089], [6.856, 5.207, 23.274], [4.495, 2.355, 19.469], [1.609, 6.32, 22.986], [6.855, 3.832, 24.744], [8.603, 9.047, 22.791], [10.356, 5.208, 23.274], [5.109, 2.54, 24.376], [3.36, 10.196, 21.148], [1.412, 3.716, 20.66], [8.329, 8.156, 16.928], [10.342, 5.041, 21.127], [8.606, 6.323, 22.984], [6.724, 7.735, 20.426], [10.313, 8.796, 16.538], [1.61, 3.794, 22.794], [7.021, 2.688, 20.182], [3.486, 6.263, 17.212], [3.257, 6.113, 19.353], [1.666, 8.708, 20.7], [3.352, 0.76, 19.294], [3.358, 1.392, 24.802], [3.356, 3.833, 24.752], [4.497, 3.535, 16.03], [8.524, 3.844, 20.675], [10.352, 1.393, 24.801], [3.358, 6.644, 24.802], [4.569, 7.638, 18.491], [10.302, 7.736, 20.812], [6.9, 6.272, 19.069], [10.415, -0.25, 21.17], [6.856, 9.084, 24.749], [8.607, 1.075, 22.976], [5.107, 6.322, 22.982], [5.184, 5.143, 19.205], [10.354, -0.043, 23.275], [5.285, 3.72, 20.619], [6.855, 6.641, 24.801], [10.356, 6.643, 24.8], [5.113, 9.046, 22.789], [5.104, 3.795, 22.793], [3.356, -0.042, 23.274], [1.646, 7.37, 19.153], [10.038, 2.664, 20.088], [1.606, 1.07, 22.991], [5.121, 8.941, 20.665], [5.108, 7.791, 24.374], [3.498, 7.578, 20.833], [3.357, 9.084, 24.743], [8.607, 2.541, 24.37], [10.614, 0.837, 19.431], [8.692, 7.706, 18.929], [8.607, 3.799, 22.788], [6.861, 1.39, 24.799], [8.606, 7.792, 24.375], [10.355, 3.835, 24.745], [6.859, -0.045, 23.273], [3.306, 4.695, 21.029], [7.618, 9.893, 16.664], [10.38, 6.376, 19.276], [8.566, 9.031, 20.601], [1.634, 9.99, 19.168], [1.607, 2.543, 24.378], [8.843, -0.059, 19.17], [3.358, 5.205, 23.279], [10.352, 9.084, 24.746], [6.857, 10.143, 21.165], [0.576, 1.176, 17.354], [6.88, 5.066, 21.172], [6.852, 6.805, 17.198], [5.299, 9.7, 13.279], [4.134, 7.372, 17.269], [1.52, 4.894, 19.089], [3.339, 3.661, 16.057], [4.313, 8.145, 16.291], [5.851, 7.45, 14.472], [0.365, 4.169, 13.37], [1.697, 0.82, 16.737], [2.818, 1.076, 17.321], [1.873, 1.89, 20.147], [2.923, 8.974, 14.277], [10.41, 6.68, 17.137], [4.976, 10.124, 19.085], [8.359, 7.474, 15.005], [1.645, 0.269, 15.619], [0.464, 7.65, 16.426], [9.567, 0.401, 15.391], [6.752, 0.967, 18.439]]}, "run_times": ["melt and quench of 2 cells with the learned potential PET-MAD, 64 runs (164 atoms): 3,120 to 6,365 s each on 4 vCPUs (AMD EPYC, Intel Xeon).", "r²SCAN relaxation, 126 runs (164 atoms): 110 to 1,113 s each on 16 vCPUs (AMD EPYC, Intel Xeon).", "HSE06 single point, 4 runs (164 atoms): 417 to 576 s each on 16 vCPUs (AMD EPYC)."]}